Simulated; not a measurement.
{"formula": "ScVO4", "space_group": "Cmcm", "property": "point defect", "of": {"defect": "Mo on V's site"}, "method": {"name": "DD-RSH-CAM supercell at one k-point, with the atoms held where r²SCAN left them after a search in PBEsol, and corrected for its size", "program": "VASP 6.6.1, with our DFT code for the band gap and the permittivities, and pydefect 0.10.1 for the correction", "known_error": "Seventeen donors' levels were 0.19 eV from measured ones on average, but the six deeper than 0.1 eV were 0.4 off and the worst 1.7."}, "notes": ["Charges from +1 to −1 were calculated, in a supercell of 72 atoms whose images lie 9.5 Å apart. There, at one mean-value k-point, away from Γ, VASP relaxed ten defect structures with PBEsol, and then, with r²SCAN, the best at each charge that the defect held. A relaxation stops, often at its first step in the second functional, once it is predicted to gain under 4 meV more in the first or 8 meV in the second, and that gain is counted. One that runs out of steps may have up to 50 meV left. The size correction (after Kumagai and Oba) uses a static permittivity of 12.6 to 14.8 by axis.", "Only the nearest neighbours are listed, so longer bonds may be left out.", "The remaining notes are on the crystal's structure and ground state.", "In our tests on thirteen oxides of pentavalent V, the gap in r²SCAN was from 13% narrower than the measured one to 30% wider, and more often wider."], "caution": "Some of these results are doubtful; see the notes after them.", "structure": {"cell": {"a": 5.682, "b": 8.43, "c": 6.518}, "sites": [["Sc", "4a", 0, 0, 0], ["V", "4c", 0, 0.3599, 0.25], ["O", "8f", 0, 0.2449, 0.0433], ["O", "8g", 0.24, 0.9752, 0.25]], "relaxed_in": "r²SCAN", "starting_structure": "a calculated one from the Open Quantum Materials Database"}, "values": {"host_band_gap_eV": 6.25, "stable_charges": [1, 0], "further_charges_may_be_stable": true, "transition_levels": [{"charges": "+1/0", "above_valence_band_eV": 4.82, "below_conduction_band_eV": 1.43}]}, "ground_state": {"method": "r²SCAN", "program": "our DFT code", "energy_above_hull_meV_per_atom": 13, "magnetic_order": "none"}, "notes_on_the_results": {"notes": ["VASP then ran DD-RSH-CAM on two of the defect's structures and on the perfect cell, with the atoms held. Those are the states that were stable in r²SCAN or might become so, with any other spin that lay lowest in PBEsol but that neither of the two could hold, and the hybrid hasn't tested any other charge. The valence-band top is the perfect cell's highest level, moved by r²SCAN's step from its k-point to the true top, and the gap of 6.3 eV is DD-RSH-CAM's by our DFT code. DD-RSH-CAM's share of exact exchange falls from 100% at short range to 24% at long range, which is the inverse of the crystal's electronic permittivity, and is half way between at 0.4 Å. Where a band edge is made of d levels whose shell isn't full, DD-RSH-CAM's gap can be far too wide: by 1 to 3 eV in the monoxides from MnO to NiO (Liu et al., 2020, J. Phys.: Condens. Matter 32, 015502). In our tests it is 0.7 eV too wide in TiO₂, whose shell is empty, and in LiCoO₂, whose cobalt has no moment, it is 6.5 eV where HSE06 gives 4.2.", "As the Fermi level rises through the gap, the defect's charge goes from +1 to 0. (+1/0) lies 4.82 eV above the valence-band top and 1.43 eV below the conduction-band bottom. No negative state was found to be stable in the gap (but no starting structure put a second electron into the first one's distortion).", "Counting from the valence-band top, the study from r²SCAN's energies, in HSE06's gap of 4.6 eV, has (+1/0) at 3.84 eV. That puts (+1/0) 0.79 eV below HSE06's conduction-band bottom. That study's energy at a charge of 0 isn't plain r²SCAN's, whose self-interaction tends to spread a carrier. The trapped electron's energy is taken from its orbital, as calculated in the same structure without that carrier.", "At a charge of +1, it has 4 O at 1.72 to 1.81 Å, where V had 4 O at 1.66 to 1.77 Å. At a charge of 0, with one unpaired electron and 81% of the atoms' spin on one Mo, it has 4 O at 1.77 to 1.87 Å, where V had 4 O at 1.66 to 1.77 Å.", "With self-interaction taken out, the study in r²SCAN traps an electron 0.79 eV from the conduction-band bottom, at a charge of 0. Methods can differ by half an eV or more on such a carrier, even on one structure.", "Where Mo has a partly filled d or f shell, its levels are less sure, since its structures and spins come from semilocal functionals, and a hybrid too can misplace such a shell. At a charge of −1 the extra electrons spread widely from each of the search's usual starting structures that settled in PBEsol, whose conduction band lies too low. So four distorted starting structures were relaxed again at a k-point where that band lies 0.16 eV higher. None gave a settled structure with those electrons localised in the gap. A DX centre isn't ruled out.", "The remaining notes are on the crystal's structure and ground state.", "The crystal lies 13 meV per atom above another structure of this formula, a measured one (COD 4501809) in space group I4_1/amd."]}, "run_times": {"this_property": ["Our DFT code, r²SCAN DFPT permittivity and Born charges with their ground state (12 atoms, 60 k-points, further k-points of its own for the field's response): 11 s on 16 vCPUs (AMD EPYC).", "Our DFT code, RPA@r²SCAN dielectric matrix at one q-point with its ground state (12 atoms, 4 k-points, 651 empty bands, 150 eV screening cutoff): 9 s on 16 vCPUs (AMD EPYC).", "Our DFT code, DD-RSH-CAM single point (12 atoms, 45 k-points): 33 s on 16 vCPUs (AMD EPYC).", "Our DFT code, DD-RSH-CAM's screened stand-in single point with band energies (12 atoms, 45 k-points, bands at 5 k-points): 49 s on 16 vCPUs (AMD EPYC).", "Our DFT code, r²SCAN single point (12 atoms, 60 k-points): 7 s on 4 vCPUs (AMD EPYC).", "Our DFT code, HSE06 single point with band energies (12 atoms, 45 k-points, bands at 5 k-points): 53 s on 16 vCPUs (AMD EPYC).", "Our DFT code, r²SCAN single point with band energies (12 atoms, 180 k-points, bands at 4 k-points): 8 s on 4 vCPUs (AMD EPYC).", "Our DFT code, r²SCAN DFPT Γ-point phonons, permittivity and Born charges with their ground state (12 atoms, 60 k-points, further k-points of its own for the field's response): 19 s on 16 vCPUs (AMD EPYC).", "pydefect, finite-size charge corrections, 18 runs: 2 to 4 s each on 4 vCPUs, summing to 48 s.", "Its runs, timed or not, include those on the perfect crystal, and the semilocal search for the defect's structures."]}}